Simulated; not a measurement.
{"formula": "C15H16N2O", "space_group": "Cc", "property": "band gap", "method": {"name": "HSE06, without phonons or spin–orbit coupling, but for the values that name the coupling", "program": "dft", "known_error": "In our tests on crystals of molecules or rare-gas atoms, HSE06's gap was 2 to 4.6 eV narrower than our G₀W₀'s and 3.8 narrower than one measured band gap, though 0.3 above one edge of absorption."}, "notes": ["Coordinates of k are in the reciprocal axes of the conventional cell."], "values": {"band_gap_eV": 4.03, "gap_type": "direct", "valence_top_at": "zone-boundary point k = (0.5, 0.5, 0)", "conduction_bottom_at": "zone-boundary point k = (0.5, 0.5, 0)", "least_direct_gap_eV": 4.03, "band_gap_with_spin_orbit_eV": 4.03}, "structure": {"cell": {"a": 6.609, "b": 17.589, "c": 10.294, "beta": 106.25}, "sites": [["C", "4a", 0, 0.0009, 0], ["C", "4a", 0.0084, 0.2281, 0.9193], ["C", "4a", 0.0163, 0.4315, 0.7521], ["C", "4a", 0.0671, 0.4235, 0.2238], ["C", "4a", 0.0731, 0.2902, 0.733], ["C", "4a", 0.0983, 0.4987, 0.7079], ["C", "4a", 0.1108, 0.3713, 0.7073], ["C", "4a", 0.1824, 0.1842, 0.8832], ["C", "4a", 0.1771, 0.3722, 0.1671], ["C", "4a", 0.2412, 0.4748, 0.6355], ["C", "4a", 0.2663, 0.2402, 0.7969], ["C", "4a", 0.2862, 0.1592, 0.3283], ["C", "4a", 0.3169, 0.3975, 0.0955], ["C", "4a", 0.3533, 0.4742, 0.0778], ["C", "4a", 0.3632, 0.0767, 0.3333], ["H", "4a", 0.041, 0.0462, 0.4433], ["H", "4a", 0.1468, 0.0241, 0.0659], ["H", "4a", 0.1093, 0.1345, 0.8245], ["H", "4a", 0.1532, 0.3117, 0.176], ["H", "4a", 0.1621, 0.1694, 0.2339], ["H", "4a", 0.2246, 0.1722, 0.4136], ["H", "4a", 0.2264, 0.0397, 0.2937], ["H", "4a", 0.2991, 0.1634, 0.9734], ["H", "4a", 0.327, 0.2138, 0.7197], ["H", "4a", 0.3247, 0.3627, 0.5866], ["H", "4a", 0.3907, 0.2755, 0.861], ["H", "4a", 0.3983, 0.3561, 0.05], ["H", "4a", 0.4347, 0.0595, 0.4383], ["H", "4a", 0.4269, 0.4547, 0.4278], ["H", "4a", 0.4607, 0.0957, 0.7803], ["H", "4a", 0.4784, 0.2374, 0.1393], ["O", "4a", 0.4248, 0.287, 0.5094], ["N", "4a", 0.2458, 0.3967, 0.6366], ["N", "4a", 0.4564, 0.2124, 0.3344]], "relaxed_in": "r²SCAN+rVV10", "starting_structure": "a measured one from the Crystallography Open Database"}, "ground_state": {"method": "r²SCAN+rVV10", "program": "dft", "energy_above_hull_meV_per_atom": 125, "band_gap_eV": 3.32, "magnetic_order": "none"}, "notes_on_the_results": {"notes": ["The conduction bands are as low at a point near k = (0.4, 1, 0), to within 0.01 eV.", "Spin–orbit coupling doesn't change the gap in r²SCAN on this structure, and so is taken not to change HSE06's.", "The remaining notes are on the crystal's structure and ground state.", "Its volume ends 6% smaller than in the measured structure from which it began. The calculation leaves out thermal and zero-point expansion."]}, "run_times": {"this_property": ["HSE06 single point with band energies (68 atoms, 12 k-points, bands at 4 k-points): 53 s on 16 vCPUs (Intel Xeon).", "r²SCAN single point, 2 runs (68 atoms): 10 s (20 k-points) and 14 s (80 k-points) on 16 vCPUs.", "r²SCAN single point with band energies, 2 runs (68 atoms, 20 k-points): 29 s (bands at 26 k-points) and 61 s (bands at 60 k-points) on 16 vCPUs (Intel Xeon).", "r²SCAN+SOC single point with band energies (68 atoms, 20 k-points, with a search for the band edges over many further k-points): 2.6 min on 16 vCPUs (Intel Xeon).", "Together these used 87 vCPU-minutes.", "Of these, the runs added for a study of the band edges with spin–orbit coupling (methods run: r²SCAN, r²SCAN+SOC) used 73 vCPU-minutes.", "A calculation may also rest on runs that weren't added for it."]}}